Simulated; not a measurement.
{"formula": "SrVO3", "space_group": "I4/mcm", "property": "shifts of the vibrations at Γ with pressure", "method": {"name": "harmonic modes at Γ, from force constants by displacements in r²SCAN+U, in cells with 1% less and more volume, with the shape and atoms relaxed, in the same magnetic order", "program": "The DFT code, with our own scripts for the modes and their slopes", "known_error": "We haven't tested a magnet's slopes against measurement, but in 14 insulators without moments, half of 62 measured slopes, all under 10 cm⁻¹ per GPa, were met within 0.4."}, "notes": ["A Grüneisen parameter is −d ln ν/d ln V, and a slope is that times the frequency over the bulk modulus, both at zero pressure and 0 K.", "In our tests, two codes' Grüneisen parameters differed by up to 0.15 for lines above 170 cm⁻¹, and mostly by up to 0.4 for those from 90 to 150, and none under 90 was compared. For a line near 90 cm⁻¹ that pressure softens fast, they were −5.9 and −4.4.", "Polar modes are taken at their transverse frequencies.", "The magnetic order lowers the symmetry, and so splits some lines. Their means are given.", "The k-points can move a metal's low modes far: in our tests a denser mesh raised one by half in one metal, and made a large imaginary one real in another.", "The remaining notes are on the crystal's structure and ground state.", "r²SCAN+U can choose the wrong magnetic order, or give one to a crystal that really has none.", "A U can give moments to a compound with one d electron that really has none, as it does the metal SrVO₃, and VO₂, whose ions really pair.", "With a U, an order of the d orbitals can distort a crystal far more than it really does."], "values": {"highest_mode_slope_cm-1_per_GPa": null, "highest_mode_gruneisen_parameter": null, "least_gruneisen_parameter_of_modes_from_50_cm-1": null, "modes": [{"frequency_cm-1": 53, "symmetry": "B1g", "allowed_in": "Raman", "gruneisen_parameter": -4.9, "slope_cm-1_per_GPa": -1.5, "kinetic_energy_and_motion": "O 100%"}, {"frequency_cm-1": 76, "symmetry": "Eg", "allowed_in": "Raman", "gruneisen_parameter": -4.3, "slope_cm-1_per_GPa": -1.9, "kinetic_energy_and_motion": "O 100%"}, {"frequency_cm-1": 144, "symmetry": "A2g", "allowed_in": "neither Raman nor infrared", "gruneisen_parameter": 2.2, "slope_cm-1_per_GPa": 1.8, "kinetic_energy_and_motion": "Sr 100%"}, {"frequency_cm-1": 147, "symmetry": "Eg", "allowed_in": "Raman", "gruneisen_parameter": 2.1, "slope_cm-1_per_GPa": 1.7, "kinetic_energy_and_motion": "Sr 100%"}, {"frequency_cm-1": 153, "symmetry": "Eu", "allowed_in": "infrared", "gruneisen_parameter": 4.0, "slope_cm-1_per_GPa": 3.5, "kinetic_energy_and_motion": "Sr 48%, O 44%"}, {"frequency_cm-1": 166, "symmetry": "A2u", "allowed_in": "infrared", "gruneisen_parameter": 2.8, "slope_cm-1_per_GPa": 2.6, "kinetic_energy_and_motion": "Sr 52%, O 32%, V 16%"}, {"frequency_cm-1": 206, "symmetry": "Eu", "allowed_in": "infrared", "gruneisen_parameter": 5.35, "slope_cm-1_per_GPa": 6.3, "kinetic_energy_and_motion": "V 55%, O 40%; stretches V–O"}, {"frequency_cm-1": 279, "symmetry": "A2u", "allowed_in": "infrared", "gruneisen_parameter": 5.83, "slope_cm-1_per_GPa": 9.2, "kinetic_energy_and_motion": "V 57%, O 42%; stretches V–O"}, {"frequency_cm-1": 305, "symmetry": "Eu", "allowed_in": "infrared", "gruneisen_parameter": 1.5, "slope_cm-1_per_GPa": 2.6, "kinetic_energy_and_motion": "O 88%"}, {"frequency_cm-1": 318, "symmetry": "B1u", "allowed_in": "neither Raman nor infrared", "gruneisen_parameter": 0.84, "slope_cm-1_per_GPa": 1.5, "kinetic_energy_and_motion": "O 99%"}, {"frequency_cm-1": 376, "symmetry": "B1u", "allowed_in": "neither Raman nor infrared", "gruneisen_parameter": 1.64, "slope_cm-1_per_GPa": 3.5, "kinetic_energy_and_motion": "V 99%"}, {"frequency_cm-1": 405, "symmetry": "Eg", "allowed_in": "Raman", "gruneisen_parameter": null, "slope_cm-1_per_GPa": null, "kinetic_energy_and_motion": "O 100%"}, {"frequency_cm-1": 418, "symmetry": "Eu", "allowed_in": "infrared", "gruneisen_parameter": 1.07, "slope_cm-1_per_GPa": 2.5, "kinetic_energy_and_motion": "V 90%"}, {"frequency_cm-1": 457, "symmetry": "A2g", "allowed_in": "neither Raman nor infrared", "gruneisen_parameter": 0.75, "slope_cm-1_per_GPa": 2.0, "kinetic_energy_and_motion": "O 100%"}, {"frequency_cm-1": 509, "symmetry": "A1g", "allowed_in": "Raman", "gruneisen_parameter": null, "slope_cm-1_per_GPa": null, "kinetic_energy_and_motion": "O 100%; stretches V–O"}, {"frequency_cm-1": 536, "symmetry": "A2u", "allowed_in": "infrared", "gruneisen_parameter": 1.79, "slope_cm-1_per_GPa": 5.5, "kinetic_energy_and_motion": "O 100%; stretches V–O"}, {"frequency_cm-1": 540, "symmetry": "B2g", "allowed_in": "Raman", "gruneisen_parameter": 1.53, "slope_cm-1_per_GPa": 4.7, "kinetic_energy_and_motion": "O 100%; stretches V–O"}, {"frequency_cm-1": 567, "symmetry": "Eu", "allowed_in": "infrared", "gruneisen_parameter": 1.49, "slope_cm-1_per_GPa": 4.8, "kinetic_energy_and_motion": "O 92%; stretches V–O"}, {"frequency_cm-1": 762, "symmetry": "B2g", "allowed_in": "Raman", "gruneisen_parameter": null, "slope_cm-1_per_GPa": null, "kinetic_energy_and_motion": "O 100%; stretches V–O"}], "bulk_modulus_GPa": 176, "percent_change_of_axes_for_1_percent_of_volume": {"a": 0.3, "c": 0.41}}, "structure": {"cell": {"a": 5.403, "c": 7.871}, "sites": [["Sr", "4a", 0, 0, 0.25], ["V", "4d", 0, 0.5, 0], ["O", "4b", 0, 0.5, 0.25], ["O", "8h", 0.2416, 0.7416, 0]], "relaxed_in": "r²SCAN+U (U = 1 eV on V)", "starting_structure": "a calculated one from the Open Quantum Materials Database"}, "ground_state": {"method": "r²SCAN+U", "program": "dft", "energy_above_hull_meV_per_atom": 0, "magnetic_order": "antiferromagnetic"}, "notes_on_the_results": {"notes": ["The lines at 405, 509 and 762 cm⁻¹ move too unevenly on the two sides to have a single slope. Squeezing and stretching give Grüneisen parameters of −3.67 and −1.64 at 405 cm⁻¹; −0.96 and −0.17 at 509 cm⁻¹; −1.11 and −0.26 at 762 cm⁻¹. Any other figure for such a line is the mean of the two sides', and counts as no value.", "A separate calculation of its harmonic spectrum, by frozen waves, found no imaginary mode at its own wavevectors.", "The remaining notes are on the crystal's structure and ground state.", "The crystal's relaxation began in space group C2/m with 10 atoms in the primitive cell, and ended within 0.03 Å of the higher symmetry of space group I4/mcm."]}, "run_times": {"this_property": ["r²SCAN+U relaxation in a fixed cell, 9 runs (20 atoms, 405 k-points, spin-polarised): from 46 s (1 step) to 2.4 min (4 steps) on 16 vCPUs (AMD EPYC), summing to 15 min.", "r²SCAN+U finite-difference Γ-point phonons with their ground state, 3 runs (20 atoms, 405 k-points, spin-polarised): 64 min to 2.7 h each on 16 vCPUs, summing to 6.3 h.", "Together these used 105 vCPU-hours."]}}